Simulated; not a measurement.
{"material": "amorphous B₀.₉Si₀.₁O₀.₃₄N₀.₈ on 4H-SiC", "family": "amorphous insulators on GaN and silicon carbide", "design": {"channel": "4H-SiC", "host": "B", "guest": "Si", "share": 0.1, "nitrogen": 0.7}, "what": "one cell of amorphous B₀.₉Si₀.₁O₀.₃₄N₀.₈", "formula": "B61N55O23Si7", "method": "Quenched from the melt with the learned potential PET-MAD, which also gave the vibrations, and relaxed with its cell in r²SCAN (our DFT code). The gap with vibrations is from one snapshot, so its difference from the gap at rest is noisy. A gap is at Γ. It passes over one filled level for every 20 anions, and up to as many empty ones that are spread over fewer than ten atoms. The optical permittivity is from r²SCAN in VASP.", "check_against_measurements": {"summary": "Barriers for holes were compared with 18 photoemission values from three groups, mostly of simple oxides on GaN. A change of insulator within one group's values was 0.63 eV off, against 1.03 eV for predicting no change, but among the metal oxides alone it was hardly better than predicting no change. Barriers for electrons failed the same check (1.6 eV off, no better than no change), and oxynitrides, the interface's own dipole and the other properties are unchecked.", "properties": {"barrier for holes": {"bar": "missed, with an error in a change of 0.63 eV, where 0.5 was allowed and predicting no change gives 1.03", "least_change_taken_as_resolved": "0.65 eV"}}, "failed": {"barrier for electrons": "an error in a change of 1.63 eV, against a bar of 0.50 and 1.60 for predicting no change"}}, "known_limit": "Against 12 measured cases on GaN and SiC, ten of this method's conduction edges were within about 0.8 eV, as often high as low. MgO's was about 3 eV too low, and that of an oxide of Al and Ti 1.5 eV too high. So a change in the barrier for electrons between insulators was no better than predicting none.", "caveats": ["By our own rule, a cell is partly crystallised if its cations' strongest Bragg peak is over half a perfect crystal's. Glassy ones have 0.15 to 0.4 of it, and some lie between.", "The hybrid's gaps of these glasses can miss those of real films by about 2 eV either way. Silica's is 9.9 eV against a measured 8.9 (Afanas'ev and Stesmans, 2000), and MgO's barriers on GaN are 2.3 eV for holes and 0.1 for electrons, against a measured 1.2 and 2.8 (Supardan and colleagues, 2019)."], "quench_ps": 13.8, "partly_crystallised": false, "density_g_cm3": 1.748, "optical_permittivity_zz": 2.715, "gap_ev": {"r2scan": 3.742, "hse06": 4.616, "dielectric_dependent_pbe0": 6.417, "dielectric_dependent_pbe0_with_vibrations": 6.094}, "cations": {"B": {"anions_around": 2.852, "median_bond_angstrom": 1.438}, "Si": {"anions_around": 4.0, "median_bond_angstrom": 1.704}}, "largest_force_left_ev_angstrom": 0.061, "structure_from_learned_potential": {"lattice_angstrom": [[12.304, 0.0, 0.0], [0.0, 12.304, 0.0], [0.0, 0.0, 12.304]], "sites_fractional": [["Si", 0.0027, 0.4378, 0.6069], ["O", 0.775, 0.2668, 0.4235], ["B", 0.2542, 0.1041, 0.1613], ["B", 0.2738, 0.6912, 0.1907], ["B", 0.9533, 0.9405, 0.9658], ["O", 0.7166, 0.2936, 0.6361], ["B", 0.4743, 0.8336, 0.3332], ["N", 0.8701, 0.6551, 0.0037], ["N", 0.5744, 0.6215, 0.6182], ["O", 0.1241, 0.3289, 0.3789], ["B", 0.8191, 0.5024, 0.473], ["N", 0.2912, 0.3231, 0.7241], ["N", 0.6357, 0.2643, 0.815], ["O", 0.7542, 0.0665, 0.5239], ["O", 0.7705, 0.1174, 0.926], ["N", 0.5834, 0.6351, 0.831], ["B", 0.1464, 0.4225, 0.4343], ["B", 0.9583, 0.699, 0.2333], ["N", 0.847, 0.6633, 0.2102], ["B", 0.6055, 0.9507, 0.7624], ["N", 0.6053, 0.9368, 0.646], ["B", 0.0397, 0.423, 0.8797], ["N", 0.7144, 0.7309, 0.5119], ["N", 0.6173, 0.4527, 0.9206], ["B", 0.5538, 0.5606, 0.909], ["N", 0.0139, 0.5142, 0.9492], ["B", 0.2709, 0.5131, 0.3], ["B", 0.6223, 0.5744, 0.1888], ["N", 0.9016, 0.9334, 0.0806], ["B", 0.1021, 0.0384, 0.0475], ["N", 0.2174, 0.5176, 0.9874], ["B", 0.174, 0.3542, 0.7475], ["B", 0.9236, 0.6285, 0.709], ["B", 0.1195, 0.7456, 0.1193], ["O", 0.2504, 0.4677, 0.6093], ["N", 0.4475, 0.4274, 0.6195], ["Si", 0.2566, 0.3304, 0.1614], ["N", 0.9693, 0.0149, 0.6216], ["B", 0.3979, 0.9762, 0.193], ["N", 0.3967, 0.7565, 0.3832], ["B", 0.2493, 0.6169, 0.037], ["N", 0.7734, 0.1273, 0.731], ["B", 0.6321, 0.5465, 0.3956], ["B", 0.4424, 0.5977, 0.0852], ["N", 0.8641, 0.5558, 0.3812], ["B", 0.1444, 0.6778, 0.3404], ["B", 0.4959, 0.6882, 0.3941], ["B", 0.4493, 0.4499, 0.2101], ["O", 0.0087, 0.779, 0.1567], ["O", 0.9086, 0.2193, 0.5875], ["N", 0.1832, 0.1196, 0.0685], ["N", 0.1527, 0.3991, 0.8519], ["N", 0.1842, 0.0174, 0.5962], ["N", 0.5185, 0.3592, 0.2208], ["N", 0.93, 0.6928, 0.8085], ["O", 0.8303, 0.4604, 0.9819], ["B", 0.1916, 0.2098, 0.9937], ["Si", 0.7164, 0.9453, 0.5682], ["B", 0.8027, 0.7543, 0.5865], ["O", 0.986, 0.5395, 0.6942], ["N", 0.5776, 0.1338, 0.9703], ["B", 0.6319, 0.3352, 0.1968], ["N", 0.7115, 0.0327, 0.0944], ["N", 0.1376, 0.6688, 0.0397], ["B", 0.9042, 0.5425, 0.9775], ["B", 0.6887, 0.0958, 0.0022], ["O", 0.3532, 0.609, 0.5356], ["B", 0.6663, 0.8058, 0.429], ["B", 0.0802, 0.3707, 0.2803], ["B", 0.5061, 0.0809, 0.0401], ["Si", 0.7083, 0.4686, 0.0289], ["B", 0.9014, 0.7267, 0.919], ["N", 0.0088, 0.4546, 0.2807], ["N", 0.457, 0.2049, 0.3577], ["O", 0.4587, 0.9138, 0.2631], ["N", 0.5731, 0.7747, 0.3664], ["B", 0.5431, 0.1981, 0.8757], ["N", 0.4484, 0.0306, 0.1077], ["O", 0.6971, 0.3699, 0.1148], ["B", 0.3395, 0.4069, 0.6472], ["O", 0.1344, 0.1935, 0.8997], ["N", 0.0293, 0.0344, 0.9521], ["N", 0.2105, 0.7943, 0.1759], ["B", 0.375, 0.1993, 0.2918], ["B", 0.2015, 0.9109, 0.1749], ["N", 0.2788, 0.9933, 0.2009], ["B", 0.1088, 0.566, 0.9883], ["B", 0.8039, 0.9824, 0.0951], ["N", 0.8739, 0.4238, 0.5466], ["N", 0.5205, 0.5773, 0.4219], ["O", 0.9628, 0.3514, 0.8438], ["O", 0.7487, 0.0935, 0.3322], ["N", 0.3288, 0.4373, 0.2218], ["N", 0.1835, 0.747, 0.4228], ["N", 0.706, 0.9145, 0.4313], ["O", 0.6893, 0.9735, 0.8319], ["B", 0.6664, 0.6235, 0.5418], ["B", 0.218, 0.4061, 0.9516], ["N", 0.2999, 0.2014, 0.2099], ["N", 0.9377, 0.8455, 0.9037], ["B", 0.738, 0.0258, 0.4175], ["O", 0.8577, 0.6646, 0.6255], ["N", 0.0959, 0.95, 0.1277], ["B", 0.9748, 0.5447, 0.3317], ["B", 0.0813, 0.0187, 0.6089], ["N", 0.2315, 0.6194, 0.2705], ["N", 0.0723, 0.3361, 0.6797], ["B", 0.9974, 0.893, 0.1324], ["B", 0.7295, 0.2037, 0.3441], ["B", 0.0083, 0.2835, 0.7661], ["Si", 0.8139, 0.2996, 0.5438], ["B", 0.7472, 0.0691, 0.8302], ["B", 0.5332, 0.2652, 0.2974], ["N", 0.2475, 0.3131, 0.0175], ["B", 0.7954, 0.5964, 0.2969], ["B", 0.2902, 0.9915, 0.6028], ["N", 0.7009, 0.5223, 0.4886], ["O", 0.0049, 0.8445, 0.7028], ["B", 0.9302, 0.9055, 0.6453], ["B", 0.8014, 0.647, 0.1034], ["B", 0.366, 0.2668, 0.7838], ["Si", 0.4706, 0.5431, 0.5557], ["N", 0.6798, 0.5676, 0.2904], ["O", 0.1282, 0.3338, 0.1855], ["N", 0.0276, 0.6568, 0.3116], ["Si", 0.905, 0.1272, 0.6789], ["N", 0.4385, 0.2159, 0.8406], ["B", 0.2903, 0.7491, 0.4128], ["N", 0.3916, 0.9662, 0.6084], ["N", 0.9906, 0.1655, 0.7811], ["O", 0.4958, 0.953, 0.7842], ["O", 0.077, 0.4729, 0.506], ["B", 0.4851, 0.9517, 0.668], ["N", 0.2461, 0.4843, 0.4138], ["N", 0.6947, 0.5925, 0.0928], ["B", 0.6258, 0.3638, 0.8578], ["O", 0.4721, 0.5794, 0.9802], ["B", 0.0476, 0.1249, 0.876], ["B", 0.2795, 0.5268, 0.5177], ["N", 0.65, 0.2525, 0.2757], ["N", 0.34, 0.6535, 0.0986], ["B", 0.9662, 0.8017, 0.7966], ["B", 0.5812, 0.6306, 0.7272], ["N", 0.5053, 0.553, 0.1756], ["N", 0.8244, 0.8667, 0.6181], ["B", 0.7093, 0.2275, 0.723]]}, "structure_after_r2scan": {"lattice_angstrom": [[12.158, 0.105, -0.043], [0.105, 12.312, 0.061], [-0.043, 0.061, 12.661]], "sites_fractional": [["Si", 0.0066, 0.4377, 0.6028], ["O", 0.7625, 0.2714, 0.4391], ["B", 0.2546, 0.0987, 0.1521], ["B", 0.2758, 0.6872, 0.1872], ["B", 0.9547, 0.9382, 0.9582], ["O", 0.7152, 0.3041, 0.6462], ["B", 0.477, 0.8348, 0.3307], ["N", 0.8702, 0.6517, 0.0015], ["N", 0.5698, 0.6177, 0.6073], ["O", 0.1293, 0.323, 0.3689], ["B", 0.823, 0.5049, 0.4672], ["N", 0.2943, 0.3336, 0.7201], ["N", 0.6332, 0.2708, 0.8189], ["O", 0.7416, 0.0693, 0.5421], ["O", 0.7716, 0.1338, 0.9301], ["N", 0.5689, 0.6207, 0.8148], ["B", 0.1472, 0.4148, 0.4264], ["B", 0.9583, 0.6992, 0.2272], ["N", 0.8476, 0.6612, 0.2051], ["B", 0.6175, 0.9513, 0.7838], ["N", 0.6091, 0.9331, 0.6717], ["B", 0.0391, 0.4222, 0.8759], ["N", 0.7122, 0.7331, 0.5201], ["N", 0.6159, 0.4551, 0.9258], ["B", 0.5511, 0.5619, 0.9058], ["N", 0.014, 0.5105, 0.9464], ["B", 0.2682, 0.5098, 0.2956], ["B", 0.623, 0.5695, 0.1862], ["N", 0.9005, 0.9318, 0.0694], ["B", 0.1026, 0.0354, 0.0384], ["N", 0.2199, 0.5152, 0.9811], ["B", 0.1761, 0.358, 0.7469], ["B", 0.9275, 0.6266, 0.7102], ["B", 0.1182, 0.7408, 0.1169], ["O", 0.2477, 0.4702, 0.5983], ["N", 0.446, 0.4241, 0.6028], ["Si", 0.2528, 0.3255, 0.1566], ["N", 0.9651, 0.0141, 0.6358], ["B", 0.4033, 0.9738, 0.1874], ["N", 0.3968, 0.7582, 0.3743], ["B", 0.2485, 0.6101, 0.0372], ["N", 0.7712, 0.1351, 0.7401], ["B", 0.6343, 0.5481, 0.39], ["B", 0.445, 0.5966, 0.0821], ["N", 0.868, 0.5548, 0.3749], ["B", 0.1465, 0.6787, 0.3338], ["B", 0.4967, 0.6887, 0.3907], ["B", 0.4457, 0.4446, 0.2029], ["O", 0.007, 0.7778, 0.1501], ["O", 0.904, 0.2225, 0.5937], ["N", 0.1827, 0.1159, 0.0617], ["N", 0.1536, 0.3954, 0.8508], ["N", 0.1841, 0.0153, 0.6302], ["N", 0.5151, 0.352, 0.2098], ["N", 0.9336, 0.687, 0.8101], ["O", 0.8308, 0.4566, 0.9845], ["B", 0.1903, 0.2081, 0.9911], ["Si", 0.7111, 0.9456, 0.5841], ["B", 0.7998, 0.7541, 0.5943], ["O", 0.9957, 0.5425, 0.6858], ["N", 0.5778, 0.1446, 0.9748], ["B", 0.6333, 0.3345, 0.1962], ["N", 0.7204, 0.0518, 0.0973], ["N", 0.1346, 0.6608, 0.0426], ["B", 0.9034, 0.5387, 0.9759], ["B", 0.6923, 0.1118, 0.0068], ["O", 0.3497, 0.6084, 0.5219], ["B", 0.6616, 0.8089, 0.4402], ["B", 0.0827, 0.368, 0.2746], ["B", 0.5074, 0.0865, 0.0402], ["Si", 0.7081, 0.4662, 0.032], ["B", 0.9058, 0.7219, 0.9183], ["N", 0.0208, 0.4601, 0.2775], ["N", 0.4572, 0.2002, 0.3461], ["O", 0.4657, 0.9142, 0.2596], ["N", 0.5753, 0.7757, 0.3706], ["B", 0.5418, 0.2057, 0.88], ["N", 0.4568, 0.0307, 0.1078], ["O", 0.6989, 0.3666, 0.1152], ["B", 0.3384, 0.4094, 0.636], ["O", 0.1336, 0.194, 0.8988], ["N", 0.0293, 0.033, 0.9446], ["N", 0.2101, 0.7898, 0.1693], ["B", 0.3743, 0.1935, 0.2819], ["B", 0.2037, 0.9058, 0.1643], ["N", 0.282, 0.9874, 0.189], ["B", 0.1087, 0.5626, 0.9853], ["B", 0.8093, 0.9931, 0.0911], ["N", 0.8738, 0.4279, 0.5461], ["N", 0.52, 0.5764, 0.4133], ["O", 0.9596, 0.3568, 0.8355], ["O", 0.732, 0.098, 0.3545], ["N", 0.3238, 0.4327, 0.2174], ["N", 0.1822, 0.7486, 0.4136], ["N", 0.69, 0.9203, 0.452], ["O", 0.7055, 0.9789, 0.8456], ["B", 0.6665, 0.6242, 0.5392], ["B", 0.2195, 0.4035, 0.9485], ["N", 0.2982, 0.195, 0.2015], ["N", 0.9434, 0.8403, 0.902], ["B", 0.7209, 0.0316, 0.4385], ["O", 0.8535, 0.6629, 0.6339], ["N", 0.0973, 0.9455, 0.1151], ["B", 0.9794, 0.5467, 0.3269], ["B", 0.0795, 0.0189, 0.6351], ["N", 0.2345, 0.619, 0.2674], ["N", 0.0747, 0.3373, 0.6805], ["B", 0.9978, 0.8904, 0.1212], ["B", 0.7214, 0.2097, 0.3596], ["B", 0.0086, 0.2868, 0.7635], ["Si", 0.8086, 0.3072, 0.5524], ["B", 0.7521, 0.0803, 0.8398], ["B", 0.5324, 0.2633, 0.2898], ["N", 0.2454, 0.3106, 0.0161], ["B", 0.7971, 0.595, 0.2914], ["B", 0.2914, 0.9896, 0.6389], ["N", 0.7046, 0.529, 0.4811], ["O", 0.0061, 0.839, 0.7056], ["B", 0.9291, 0.9034, 0.6527], ["B", 0.8019, 0.6444, 0.1008], ["B", 0.3681, 0.2755, 0.7809], ["Si", 0.4689, 0.5405, 0.5416], ["N", 0.681, 0.5654, 0.2861], ["O", 0.1225, 0.3267, 0.1801], ["N", 0.029, 0.6594, 0.3046], ["Si", 0.901, 0.1305, 0.684], ["N", 0.4364, 0.2223, 0.8423], ["B", 0.2897, 0.751, 0.4051], ["N", 0.3941, 0.9633, 0.6437], ["N", 0.9917, 0.1692, 0.7799], ["O", 0.508, 0.9533, 0.812], ["O", 0.0754, 0.4585, 0.4979], ["B", 0.4901, 0.9489, 0.6995], ["N", 0.2433, 0.4813, 0.4068], ["N", 0.6957, 0.5894, 0.0933], ["B", 0.6261, 0.369, 0.8619], ["O", 0.479, 0.5951, 0.9799], ["B", 0.0474, 0.1263, 0.8732], ["B", 0.2758, 0.5261, 0.5067], ["N", 0.6532, 0.2612, 0.2816], ["N", 0.339, 0.647, 0.0967], ["B", 0.9693, 0.7956, 0.7973], ["B", 0.5703, 0.62, 0.7142], ["N", 0.5057, 0.5461, 0.1697], ["N", 0.8236, 0.8657, 0.6242], ["B", 0.7079, 0.2361, 0.7301]]}, "run_times": ["r²SCAN and HSE06 on the channel's crystal in our DFT code (8 atoms): 8 s on 16 vCPUs (Intel Xeon).", "melt, quench and vibrations of the glass with PET-MAD, 6 runs (146 atoms): 2,178 to 2,902 s each on 4 vCPUs (AMD EPYC).", "r²SCAN relaxation of the glass in our DFT code, 5 runs (146 atoms): 243 to 672 s each on 16 vCPUs (Intel Xeon).", "levels of the glass in our DFT code, once with HSE06 and twice with dielectric-dependent PBE0, 5 runs (146 atoms): 299 to 509 s each on 16 vCPUs (Intel Xeon).", "r²SCAN relaxation of the glass in our DFT code, with no result: 959 s on 16 vCPUs (Intel Xeon).", "melt and quench of the insulator on the channel with PET-MAD, 10 runs (323 atoms): 762 to 2,171 s each on 16 vCPUs (AMD EPYC, Intel Xeon).", "r²SCAN relaxation of the stack in our DFT code, 10 runs (419 atoms): 166 to 948 s each on 16 vCPUs (Intel Xeon)."]}